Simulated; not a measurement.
{"what": "Decomposition of cyclo[C(CH2CH3)(SiI3)CHCHCHCH] in the gas", "formula": "SiC7H9I3", "abbreviations": {"EtCp": "ethylcyclopentadienyl, C7H9"}, "about": "The first step by which one uncharged molecule falls into two, in the gas, which competes with atomic layer deposition. Routes of several steps, chains of radicals, reactions between molecules and those on surfaces weren't searched, and any of them can be far faster. The molecule is a precursor, a co-reactant or a possible by-product of a cycle that deposits a conductor, and may never have been made. Formulas show which atoms are joined, and no multiple bonds.", "method": {"program": "The DFT code, in Gaussian basis sets, with all electrons and scalar relativity (X2C), but for the values that are marked as in plane waves.", "search": "The learned potential OrbMol-v2 searched each species' shapes, conformers and spins. It also ranked the breaking of every bond outside a ring, and the usual eliminations, in which an atom or group moves through a ring of up to six to another that then leaves. It sought the saddles of up to six with low products. DFT followed the loss of each ligand from a metal, and what the potential found likeliest of the rest. Retro-ene steps, those that break two bonds of a ring, and most within one alkyl group weren't searched.", "structures": "The lowest few forms of each low spin, and the saddles, were relaxed in PBE0-D3(BJ), which also gave the harmonic vibrations. That used x2c-TZVPPall on C and H, and the energies' basis on other atoms.", "energies": "Single points on those structures, each with a search for lower electronic states, in x2c-TZVPPall (quadruple zeta from K on) with added diffuse functions, and with no counterpoise correction. Open shells are unrestricted, and so is a singlet where that lowers it. Each species has the spin that is lowest in ωB97M-V, which is the main method, and a saddle has the molecule's. ωB97M(2) is a double hybrid, which can fail badly for a partly filled d shell.", "CCSD(T)": "On restricted Hartree–Fock orbitals, in x2c-TZVPPall, plus MP2's change on going to x2c-QZVPPall with added diffuse functions. Hf to Hg instead have cc-pwCVTZ-PP and cc-pwCVQZ-PP, with core potentials. The valence is correlated, with any shells just under it. It isn't extrapolated to a complete basis.", "plane_waves": "Four functionals that are used on metals' surfaces are shown for comparison, and enter no rate. They are PAW single points on the same structures and spins, with 10 Å or more between periodic images, and cutoffs centred on 510 or 570 eV. RPBE has no dispersion, and optB88-vdW is close kin to rev-vdW-DF2, so their agreement shows little.", "thermal_terms": "An ideal gas of rigid rotors with unscaled harmonic vibrations, in one conformer. The entropy of modes under about 100 cm⁻¹ is damped by Grimme's formula. All the methods share these terms, and the spin–orbit shift.", "charges_and_bond_orders": "Intrinsic charges come from the DFT code's own form of intrinsic atomic orbitals, and bond orders are Wiberg–Mayer indices in similar orbitals.", "rates": "A channel with a saddle has transition-state theory's rate, with no tunnelling. One without is a rough ceiling, as no path was calculated: the equilibrium constant, times the rate at which its products would rejoin at every collision of hard spheres 5 Å across. That ceiling and kT/h cap every channel. A barrier to rejoining, a change of spin or the need to line up can make the real rate lower by powers of ten. Each is then slowed to 100 Pa of N2 by Lindemann and Hinshelwood's formula, with strong collisions and harmonic states. They're forward rates alone, and an error of 10 kJ/mol changes one 8-fold at 300 °C. The shared entropies' error can be tenfold too, and isn't in the spread."}, "check_against_measurements": "On 36 measured main-group bond enthalpies (nearly all to H, halogens or alkyls, and none of them to Ga or In), ωB97M-V is off by a mean of 10 kJ/mol (3.1%), and passes the marks that were set beforehand. A check on 9 measured activation energies (of β-hydride elimination from alkyls of B, Al and Ga, and of the decay of SiH4, Si2H6 and GeH4) missed its marks, as only 5 gave a saddle in PBE0. With ωB97M-V added for such saddles, 9 of the same cases give one, and ωB97M-V is off by a mean of 10 kJ/mol (6.3%), and most on Si2H6, whose saddle lies under its products. Its changes between like molecules are 83% off, and too few are clear for a verdict. Those had too few cases like this molecule's fastest channel to check it. Against 5 measured rates of silanes' and aluminium alkyls' eliminations at high pressure, the rates were off by a mean factor of 18.1 in ωB97M-V, 19.8 in PBE0-D3(BJ) and 86.0 in r²SCAN-D4. As free-energy barriers, in ωB97M-V, 8 differences between them of over 0.2 eV (0.68 on average) were 29% off, and 100% had the right sign. So ωB97M-V missed our pass mark (tenfold, with differences under 50% off and 85% right in sign). No transition metal's rate was checked, nor the slowing at low pressure.", "searched": {"starts_of_the_molecule": 24, "channels_ranked_by_the_learned_potential": 13, "saddles_sought": 2, "saddles_that_it_found": 1}, "doubts": ["A molecule with a ring or a multiple bond often falls apart fastest by a shift of hydrogen, a retro-ene step or its ring's opening, which the total lacks."], "channels": [{"reaction": "cyclo[C(CH2CH3)(SiI3)CHCHCHCH] → EtCp + SiI3", "how": "a covalent bond breaks", "products_less_the_molecule": {"enthalpy_at_298_K_kJ_per_mol": {"ωB97M-V": 271.3, "PBE0-D3(BJ)": 251.2, "r²SCAN-D4": 227.8, "ωB97M(2)": 282.5, "CCSD(T)": 280.5}, "agreement": "They agree on its sign, and span 55 kJ/mol, or 20% of ωB97M-V's.", "the_same_in_plane_waves": {"rev-vdW-DF2": 233.8, "r²SCAN+rVV10": 232.0, "optB88-vdW": 233.4, "RPBE": 167.2}, "spin–orbit_shift_within_those_kJ_per_mol (self-consistent two-component PBE0's)": -1.9, "PBE0-D3(BJ)_entropy_at_298_K_and_1_bar_J_per_mol_K": 208}, "ceiling_on_the_forward_rate_at_300_°C": {"log10_per_s_in_100_Pa_of_N2": {"ωB97M-V": -4.0, "PBE0-D3(BJ)": -2.1, "r²SCAN-D4": 0.0, "ωB97M(2)": -5.0, "CCSD(T)": -4.8}, "in_ωB97M-V": {"at_high_pressure": {"log10_per_s": -4.0, "Arrhenius_energy_kJ_per_mol": 273, "log10_of_the_prefactor_per_s": 20.9}, "log10_of_the_share_of_10_Pa_of_this_reactant_that_this_step_alone_would_split_at_equilibrium": -4.8}}}, {"reaction": "cyclo[C(CH2CH3)(SiI3)CHCHCHCH] → cyclo[C(CH2CH3)(SiI2)CHCHCHCH] + I", "how": "a covalent bond breaks", "products_less_the_molecule": {"enthalpy_at_298_K_kJ_per_mol": {"ωB97M-V": 285.0, "PBE0-D3(BJ)": 282.0, "r²SCAN-D4": 268.4, "ωB97M(2)": 295.7, "CCSD(T)": 292.5}, "agreement": "They agree on its sign, and span 27 kJ/mol, or 10% of ωB97M-V's.", "the_same_in_plane_waves": {"rev-vdW-DF2": 268.3, "r²SCAN+rVV10": 272.2, "optB88-vdW": 266.8, "RPBE": 228.4}, "spin–orbit_shift_within_those_kJ_per_mol (self-consistent two-component PBE0's)": -31.7, "PBE0-D3(BJ)_entropy_at_298_K_and_1_bar_J_per_mol_K": 147}, "ceiling_on_the_forward_rate_at_300_°C": {"log10_per_s_in_100_Pa_of_N2": {"ωB97M-V": -8.6, "PBE0-D3(BJ)": -8.3, "r²SCAN-D4": -7.1, "ωB97M(2)": -9.6, "CCSD(T)": -9.3}, "in_ωB97M-V": {"at_high_pressure": {"log10_per_s": -8.6, "Arrhenius_energy_kJ_per_mol": 285, "log10_of_the_prefactor_per_s": 17.3}, "log10_of_the_share_of_10_Pa_of_this_reactant_that_this_step_alone_would_split_at_equilibrium": -7.1}}}, {"reaction": "cyclo[C(CH2CH3)(SiI3)CHCHCHCH] → cyclo[C(CHCH3)CHCHCHCH] + SiHI3", "how": "H moves from C to Si through a ring of 4 atoms, and the bond between that Si and C breaks", "products_less_the_molecule": {"enthalpy_at_298_K_kJ_per_mol": {"ωB97M-V": 128.9, "PBE0-D3(BJ)": 130.3, "r²SCAN-D4": 112.4, "ωB97M(2)": 132.0, "CCSD(T)": 128.2}, "agreement": "They agree on its sign, and span 20 kJ/mol, or 15% of ωB97M-V's.", "the_same_in_plane_waves": {"rev-vdW-DF2": 105.8, "r²SCAN+rVV10": 117.1, "optB88-vdW": 105.3, "RPBE": 46.9}, "spin–orbit_shift_within_those_kJ_per_mol (self-consistent two-component PBE0's)": 0.2, "PBE0-D3(BJ)_entropy_at_298_K_and_1_bar_J_per_mol_K": 188}, "saddle": {"notes": "It's the lowest of 16 tries with the learned potential, refined in PBE0-D3(BJ). It was followed downhill to both sides in PBE0-D3(BJ).", "over_the_molecule": {"enthalpy_at_298_K_kJ_per_mol": {"ωB97M-V": 297.6, "PBE0-D3(BJ)": 279.1, "r²SCAN-D4": 265.9, "ωB97M(2)": 300.8, "CCSD(T)": 296.2}, "agreement": "They agree on its sign, and span 35 kJ/mol, or 12% of ωB97M-V's.", "the_same_in_plane_waves": {"rev-vdW-DF2": 253.1, "r²SCAN+rVV10": 266.9, "optB88-vdW": 253.4, "RPBE": 253.3}, "spin–orbit_shift_within_those_kJ_per_mol (self-consistent two-component PBE0's)": -2.6, "PBE0-D3(BJ)_entropy_at_298_K_and_1_bar_J_per_mol_K": 4}, "in_PBE0-D3(BJ)": {"imaginary_wavenumber_cm⁻¹": 306, "breaking": [{"bond": "C–H", "length_Å": 1.832, "PBE0_order": 0.11}, {"bond": "Si–C", "length_Å": 2.381, "PBE0_order": 0.25}], "forming": [{"bond": "Si–H", "length_Å": 1.518, "PBE0_order": 0.63}], "atoms_Å": "C 0.000 0.000 0.000; H 1.024 0.054 0.365; H -0.005 0.116 -1.083; H -0.399 -0.994 0.231; C -0.879 0.987 0.668; H -0.695 1.184 1.721; H 0.385 2.290 0.418; C -2.107 1.399 0.167; Si -0.628 3.225 -0.217; I 0.750 3.004 -2.287; I -2.470 4.593 -1.248; I -0.257 4.683 1.771; C -3.190 1.928 0.995; H -3.069 2.294 2.003; C -4.325 1.854 0.265; H -5.308 2.162 0.589; C -4.018 1.296 -1.039; H -4.740 1.136 -1.826; C -2.695 1.021 -1.112; H -2.159 0.611 -1.953"}}, "forward_rate_at_300_°C": {"log10_per_s_in_100_Pa_of_N2": {"ωB97M-V": -13.8, "PBE0-D3(BJ)": -12.1, "r²SCAN-D4": -10.9, "ωB97M(2)": -14.0, "CCSD(T)": -13.6}, "in_ωB97M-V": {"at_high_pressure": {"log10_per_s": -13.8, "Arrhenius_energy_kJ_per_mol": 304, "log10_of_the_prefactor_per_s": 13.9}, "log10_of_the_share_of_10_Pa_of_this_reactant_that_this_step_alone_would_split_at_equilibrium": 0.0}}}, {"reaction": "cyclo[C(CH2CH3)(SiI3)CHCHCHCH] → cyclo[CHCHCHCHCI(CH2CH3)] + SiI2", "how": "an elimination", "products_less_the_molecule": {"enthalpy_at_298_K_kJ_per_mol": {"ωB97M-V": 271.9, "PBE0-D3(BJ)": 284.5, "r²SCAN-D4": 276.1, "ωB97M(2)": 277.6, "CCSD(T)": 271.1}, "agreement": "They agree on its sign, and span 13 kJ/mol, or 5% of ωB97M-V's.", "the_same_in_plane_waves": {"rev-vdW-DF2": 239.0, "r²SCAN+rVV10": 278.8, "optB88-vdW": 239.5, "RPBE": 199.5}, "spin–orbit_shift_within_those_kJ_per_mol (self-consistent two-component PBE0's)": -1.8, "PBE0-D3(BJ)_entropy_at_298_K_and_1_bar_J_per_mol_K": 196}, "saddle": "In 48 tries the learned potential found no saddle that joins these, which doesn't show that there is none. It has no rate."}], "these_channels_together": {"conditions": "10 Pa of the vapour in 100 Pa of N2. In ωB97M-V at 300 °C the fastest is cyclo[C(CH2CH3)(SiI3)CHCHCHCH] → EtCp + SiI3, which has only a ceiling. It's for single molecules, with no oligomer counted.", "fastest_of_them_at_300_°C": "the same in every method", "log10_of_the_ceiling_on_the_forward_rate_per_s": {"100 °C": {"ωB97M-V": -17.3, "PBE0-D3(BJ)": -14.5, "r²SCAN-D4": -11.2, "ωB97M(2)": -18.9, "CCSD(T)": -18.6}, "200 °C": {"ωB97M-V": -9.2, "PBE0-D3(BJ)": -7.0, "r²SCAN-D4": -4.4, "ωB97M(2)": -10.5, "CCSD(T)": -10.3}, "300 °C": {"ωB97M-V": -4.0, "PBE0-D3(BJ)": -2.1, "r²SCAN-D4": 0.0, "ωB97M(2)": -5.0, "CCSD(T)": -4.8}, "400 °C": {"ωB97M-V": -0.3, "PBE0-D3(BJ)": 1.3, "r²SCAN-D4": 3.0, "ωB97M(2)": -1.2, "CCSD(T)": -1.0}}, "spread_across_methods_in_powers_of_ten": {"100 °C": 7.7, "200 °C": 6.0, "300 °C": 5.0, "400 °C": 4.2}, "°C_at_which_the_ceiling_on_the_forward_rate_reaches_0.01_per_s": {"ωB97M-V": 350, "PBE0-D3(BJ)": 305, "r²SCAN-D4": 250, "ωB97M(2)": 375, "CCSD(T)": 370}, "°C_at_which_cyclo[C(CH2CH3)(SiI3)CHCHCHCH] → EtCp + SiI3_alone_would_split_1%_of_10_Pa_of_its_reactant_at_equilibrium": {"ωB97M-V": 465, "PBE0-D3(BJ)": 410, "r²SCAN-D4": 350, "ωB97M(2)": 495, "CCSD(T)": 490}}, "species": [{"species": "cyclo[C(CH2CH3)(SiI3)CHCHCHCH]", "spin_in_ωB97M-V": "singlet", "in_PBE0-D3(BJ)": {"bond_lengths_Å": {"C–H": [1.08, 1.09], "C–C": [1.35, 1.45, 1.49, 1.52, 1.53], "Si–C": [1.92], "Si–I": [2.43, 2.45]}, "dipole_moment_D": 2.11, "highest_filled_level_eV": -6.77, "orbital_gap_eV": 4.76, "zero_point_energy_kJ_per_mol": 377.2, "entropy_at_298_K_J_per_mol_K": 512, "atoms_Å": "C 0.000 0.000 0.000; H 0.940 -0.490 0.260; H -0.382 -0.462 -0.911; H -0.717 -0.196 0.799; C 0.216 1.493 -0.190; H 0.617 1.931 0.727; H 0.960 1.666 -0.972; C -1.080 2.217 -0.566; Si -0.745 4.092 -0.781; I 0.954 4.409 -2.520; I -2.708 5.391 -1.382; I 0.162 4.991 1.313; C -2.196 2.176 0.416; H -2.077 2.395 1.467; C -3.339 1.859 -0.229; H -4.321 1.789 0.218; C -3.050 1.647 -1.632; H -3.786 1.397 -2.384; C -1.731 1.833 -1.847; H -1.202 1.750 -2.785"}}, {"species": "EtCp", "spin_in_ωB97M-V": "doublet", "in_PBE0-D3(BJ)": {"bond_lengths_Å": {"C–H": [1.08, 1.09, 1.1], "C–C": [1.35, 1.39, 1.4, 1.46, 1.48, 1.52]}, "atoms_Å": "C 0.000 0.000 0.000; H -0.843 0.594 -0.357; H 0.036 -0.917 -0.590; H 0.913 0.562 -0.199; C -0.134 -0.306 1.480; H -0.119 0.625 2.061; H 0.746 -0.861 1.832; C -1.345 -1.070 1.862; C -1.663 -1.466 3.232; H -1.051 -1.243 4.094; C -2.834 -2.144 3.212; H -3.352 -2.575 4.056; C -3.292 -2.197 1.829; H -4.203 -2.675 1.494; C -2.373 -1.539 1.029; H -2.433 -1.409 -0.040"}}, {"species": "SiI3", "spin_in_ωB97M-V": "doublet", "in_PBE0-D3(BJ)": {"bond_lengths_Å": {"Si–I": [2.44]}, "atoms_Å": "I 0.000 0.000 0.000; Si -1.176 -0.958 -1.918; I -1.330 -3.389 -1.709; I -3.401 0.029 -2.149"}}, {"species": "cyclo[C(CH2CH3)(SiI2)CHCHCHCH]", "spin_in_ωB97M-V": "doublet", "in_PBE0-D3(BJ)": {"bond_lengths_Å": {"C–H": [1.08, 1.09], "C–C": [1.36, 1.44, 1.48, 1.52], "Si–C": [1.94], "Si–I": [2.47]}, "atoms_Å": "C 0.000 0.000 0.000; H 0.925 0.257 -0.518; H 0.259 -0.374 0.992; H -0.478 -0.810 -0.553; C -0.920 1.207 0.106; H -0.436 1.998 0.683; H -1.830 0.938 0.649; C -1.300 1.751 -1.262; Si -2.480 3.290 -1.187; I -1.411 5.118 0.082; I -4.569 2.700 -0.011; C -2.115 0.927 -2.189; H -2.964 0.337 -1.877; C -1.650 1.093 -3.452; H -2.080 0.664 -4.346; C -0.505 1.966 -3.423; H 0.051 2.288 -4.293; C -0.262 2.339 -2.142; H 0.523 2.992 -1.789"}}, {"species": "I", "spin_in_ωB97M-V": "doublet"}, {"species": "cyclo[C(CHCH3)CHCHCHCH]", "spin_in_ωB97M-V": "singlet", "in_PBE0-D3(BJ)": {"bond_lengths_Å": {"C–H": [1.08, 1.09], "C–C": [1.34, 1.35, 1.46, 1.48]}, "atoms_Å": "C 0.000 0.000 0.000; H 0.924 0.584 -0.052; H 0.003 -0.569 0.928; H -0.818 0.726 0.040; C -0.133 -0.866 -1.195; H -0.143 -0.359 -2.157; C -0.243 -2.204 -1.204; C -0.375 -3.030 -2.403; H -0.398 -2.643 -3.411; C -0.459 -4.318 -2.015; H -0.565 -5.178 -2.662; C -0.385 -4.376 -0.557; H -0.427 -5.286 0.025; C -0.256 -3.124 -0.069; H -0.177 -2.843 0.970"}}, {"species": "SiHI3", "spin_in_ωB97M-V": "singlet", "in_PBE0-D3(BJ)": {"bond_lengths_Å": {"Si–I": [2.43], "Si–H": [1.48]}, "atoms_Å": "I 0.000 0.000 0.000; Si 0.171 -0.754 -2.301; H -1.194 -0.923 -2.834; I 1.308 -2.896 -2.416; I 1.318 0.900 -3.658"}}, {"species": "cyclo[CHCHCHCHCI(CH2CH3)]", "spin_in_ωB97M-V": "singlet", "in_PBE0-D3(BJ)": {"bond_lengths_Å": {"C–H": [1.08, 1.09, 1.1], "C–C": [1.34, 1.46, 1.49, 1.5, 1.52], "C–I": [2.2]}, "atoms_Å": "C 0.000 0.000 0.000; H 0.267 -0.093 1.054; H 0.468 0.909 -0.381; H 0.428 -0.849 -0.535; C -1.502 0.066 -0.189; H -1.745 0.226 -1.242; H -1.906 0.926 0.359; C -2.290 -1.136 0.313; I -1.735 -2.922 -0.840; C -3.771 -0.998 0.164; H -4.245 -0.756 -0.775; C -4.350 -1.184 1.358; H -5.410 -1.132 1.567; C -3.318 -1.486 2.350; H -3.510 -1.692 3.394; C -2.116 -1.479 1.757; H -1.158 -1.674 2.212"}}, {"species": "SiI2", "spin_in_ωB97M-V": "singlet", "in_PBE0-D3(BJ)": {"bond_lengths_Å": {"Si–I": [2.48]}, "atoms_Å": "I 0.000 0.000 0.000; Si 0.788 -1.321 -1.940; I 0.036 -3.612 -1.382"}}], "relaxed_again_in_plane_waves": {"method": "From the same search, relaxed in rev-vdW-DF2 with the spin held, and with vibrations by finite differences. Its entropy is harmonic, at 1 bar, with softer modes raised to 50 cm⁻¹.", "species": [{"species": "cyclo[C(CH2CH3)(SiI3)CHCHCHCH]", "in_rev-vdW-DF2": {"spin": "singlet", "entropy_at_298_K_J_per_mol_K": 540, "wavenumbers_cm⁻¹_(imaginary_as_negative)": "44 56 62 72 84 94 100 109 158 187 188 202 316 343 387 407 438 568 580 716 721 770 806 817 845 917 921 944 997 1004 1048 1057 1074 1162 1166 1264 1294 1307 1362 1372 1435 1442 1453 1460 1554 2940 2952 2978 3020 3022 3108 3117 3131 3137"}}]}, "run_times": ["search over shapes, conformers and spins, with the learned potential OrbMol-v2, 8 runs (3 to 20 atoms): 8 to 130 s each on 4 vCPUs (AMD EPYC, Intel Xeon).", "rev-vdW-DF2 relaxations and vibrations in plane waves, in the DFT code (20 atoms): 960 s on 16 vCPUs (AMD EPYC).", "single points in four functionals in plane waves, in the DFT code, 3 runs (20 atoms): 96 to 146 s each on 16 vCPUs (AMD EPYC).", "PBE0-D3(BJ) relaxations and vibrations, in the DFT code (20 atoms): 275 s on 16 vCPUs (AMD EPYC).", "single points in four functionals, with PBE0's charges and bond orders, in the DFT code, 2 runs (20 atoms): 126 to 188 s each on 16 vCPUs (AMD EPYC).", "survey of the ways to fall apart, with the learned potential OrbMol-v2 (20 atoms): 82 s on 4 vCPUs (AMD EPYC).", "PBE0 single points without and with spin–orbit coupling, in the DFT code, 4 runs (17 to 20 atoms): 15 to 111 s each on 8 vCPUs (AMD EPYC).", "CCSD(T) in a triple-zeta basis, and MP2 in a quadruple-zeta one, in the DFT code, 3 runs (19 to 20 atoms): 39 to 102 s each on one H200.", "PBE0-D3(BJ) relaxations and vibrations, in the DFT code, 3 runs (16 to 19 atoms): 66 to 1,724 s each on 8 vCPUs (AMD EPYC).", "single points in four functionals, with PBE0's charges and bond orders, in the DFT code, 3 runs (16 to 19 atoms): 60 to 207 s each on 8 vCPUs (AMD EPYC).", "PBE0 single points without and with spin–orbit coupling, in the DFT code, 6 runs (1 to 16 atoms): 5 to 49 s each on 4 vCPUs (AMD EPYC).", "CCSD(T) in a triple-zeta basis, and MP2 in a quadruple-zeta one, in the DFT code, 5 runs (4 to 17 atoms): 27 to 427 s each on 16 vCPUs (AMD EPYC).", "single points in four functionals in plane waves, in the DFT code, 8 runs (1 to 19 atoms): 68 to 297 s each on 8 vCPUs (AMD EPYC).", "PBE0-D3(BJ) relaxations and vibrations, in the DFT code, 5 runs (1 to 15 atoms): 8 to 694 s each on 4 vCPUs (AMD EPYC).", "single points in four functionals, with PBE0's charges and bond orders, in the DFT code, 5 runs (1 to 15 atoms): 8 to 102 s each on 4 vCPUs (AMD EPYC).", "CCSD(T) in a triple-zeta basis, and MP2 in a quadruple-zeta one, in the DFT code (1 atoms): 5 s on 4 vCPUs (AMD EPYC).", "search for a saddle point, with the learned potential OrbMol-v2, 2 runs (20 atoms): 209 to 523 s each on 4 vCPUs (AMD EPYC).", "PBE0-D3(BJ) saddle search and vibrations, in the DFT code (20 atoms): 983 s on 16 vCPUs (AMD EPYC).", "CCSD(T) in a triple-zeta basis, and MP2 in a quadruple-zeta one, in the DFT code (3 atoms): 9 s on 8 vCPUs (AMD EPYC)."]}